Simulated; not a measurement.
{"formula": "Nb3Al2C", "space_group": "P4_132", "property": "electron–phonon coupling and superconductivity", "method": {"name": "An attempt at harmonic phonons and their coupling to the electrons by linear response in r²SCAN, without spin–orbit coupling, and then at the isotropic Eliashberg equations, with an assumed μ* of 0.13, the conventional value (arXiv:cond-mat/9604124), which we take at the phonons' root mean square energy", "program": "dft", "known_error": "In our tests, several metals that have been made had an imaginary phonon in PBEsol, and of the 48 that didn't, three had one in r²SCAN."}, "notes": ["The DFT code relaxed the crystal again in r²SCAN, where its volume is the same. Linear response gave its harmonic phonons and their coupling to the electrons, on a mesh that stands for a supercell 12 Å wide. The electrons' smearing of 0.4 eV, with which the phonons were calculated, can hide a weak charge-density wave. For the sums over the Fermi surface, the phonons and their coupling were interpolated onto a much denser mesh."], "caution": "Some of these results are doubtful; see the notes after them.", "structure": {"cell": {"a": 7.095}, "sites": [["Nb", "12d", 0.125, 0.2056, 0.4556], ["Al", "8c", 0.0708, 0.0708, 0.0708], ["C", "4a", 0.375, 0.375, 0.375]], "relaxed_in": "r²SCAN", "starting_structure": "a calculated one from the Materials Project"}, "values": {"electron_phonon_coupling_lambda": null, "superconducting_temperature_K": null}, "ground_state": {"method": "r²SCAN", "program": "dft", "energy_above_hull_meV_per_atom": 0, "magnetic_order": "none"}, "notes_on_the_results": {"notes": ["No value is given. Its phonons are real at the calculated wavevectors but come out imaginary between them, as they do in a crystal that is nearly unstable, or on a mesh that is too coarse. There were 2 runs, in which the phonons' mesh, the k-points and the Fermi surface's mesh stood for supercells of the following widths. At 12, 37 and 98 Å, some phonons came out imaginary between the calculated wavevectors, and λ was 0.26. At 14, 28 and 99 Å, the run couldn't be completed.", "The run's numbers follow all the same. They may be far off.", "Coupling: λ = 0.26, with 0.29 states per eV per atom at r²SCAN's Fermi level. The phonons that couple have a logarithmic mean of 25.3 meV and a root mean square of 31.1 meV, so λ⟨ω²⟩ = 252 meV². That product goes inversely as the mass of the atoms that move, so it weighs light atoms most, and compares the strength of scattering only between crystals of like masses. The highest phonon is 82.9 meV.", "Phonons under 24.2 meV give half of λ. By wavevector, the 46% of the zone that couples most strongly gives half. The three lowest of the 72 branches give 6%. By the atoms that move, Nb gives 0.19, Al gives 0.05 and C gives 0.02.", "Transition: the isotropic Eliashberg equations give none down to 0.1 K with an assumed repulsion of μ* = 0.13, or even 0.10.", "The coupling makes the electrons 1 + λ = 1.26 times as heavy, and with that their heat capacity over the temperature is γ = 5.25 mJ/(mol K²) per formula unit. The bands alone give a plasma energy of E = 2.1 eV and a Fermi speed of v = 0.29 × 10⁶ m/s, in the mean over directions. With no isotropic transition, no gap, penetration depth or coherence length is given.", "With an eighth of the points on the mesh for the Fermi surface, λ comes out 2% lower. The density of states on the mesh for the Fermi surface is 8% below the converged one, so λ is probably about as much too low. The figure that is given for the states at the Fermi level is the converged one, and not the mesh's. These numbers are from the run at 12, 37 and 98 Å. At q = (0.5, 0, 0) and q = (0.5, 0.5, 0.5) in the reciprocal axes of the cell that is given, where a distortion would double the primitive cell, the phonons are merely interpolated, so an instability there could be missed. The usual correction of the interpolated phonons, from the Fermi surface's mesh, couldn't be had, so they are interpolated plainly, which can put λ a fifth or more off."]}, "run_times": {"this_property": ["r²SCAN single point, 2 runs (24 atoms): 10 s (32 k-points) and 29 s (256 k-points) on 4 vCPUs (AMD EPYC).", "r²SCAN relaxation (24 atoms, 108 k-points, 3 steps): 8 s on 16 vCPUs (AMD EPYC).", "r²SCAN DFPT electron–phonon coupling with its ground state, Boltzmann resistivity and Eliashberg equations (24 atoms, 108 k-points, 4-point q-mesh, 2,048-point fine k- and q-mesh): 3.3 h on 60 vCPUs (Intel Xeon).", "r²SCAN DFPT electron–phonon coupling with its ground state, Boltzmann resistivity and Eliashberg equations, unfinished (24 atoms, 4×4×4 k-mesh, 2×2×2 q-mesh): 20 h on 60 vCPUs (Intel Xeon).", "Together these used 1397 vCPU-hours."]}}